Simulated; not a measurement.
{"formula": "Ba2Au4Ge3As", "space_group": "P-4m2", "property": "Mössbauer parameters", "of": {"nucleus": "197Au"}, "method": {"name": "r²SCAN", "program": "dft", "known_error": "Those of linear gold(I) were 11 to 38% too small, and those of square-planar gold(III) up to 1.9 mm/s off, most of all where the measured one is near zero."}, "notes": ["Spin–orbit coupling is left out, which can move the gradients at and beside Au. In our tests it moved some heavy elements' by next to nothing, and Bi's in Bi₂Se₃ by over half.", "The line was fitted to shifts from −1.47 to +2.45 mm/s, so one outside that range may be further off."], "caution": "Some of these results are doubtful; see the notes after them.", "values": {"sites": {"Au1": {"isomer_shift_mm_per_s": null, "quadrupole_splitting_mm_per_s": -0.16, "Vzz_1e21_V_per_m2": -1.51, "asymmetry": 0, "Vzz_axis": "along c"}, "Au2": {"isomer_shift_mm_per_s": null, "quadrupole_splitting_mm_per_s": -0.3, "Vzz_1e21_V_per_m2": -2.79, "asymmetry": 0, "Vzz_axis": "along c"}, "Au3": {"isomer_shift_mm_per_s": null, "quadrupole_splitting_mm_per_s": -0.33, "Vzz_1e21_V_per_m2": -2.89, "asymmetry": 0.63, "Vzz_axis": "along c (towards a neighbouring Ge)"}}}, "structure": {"cell": {"a": 4.676, "c": 10.477}, "sites": [["Ba", "2g", 0, 0.5, 0.2505], ["Au", "1a", 0, 0, 0], ["Au", "1b", 0.5, 0.5, 0], ["Au", "2g", 0, 0.5, 0.6249], ["Ge", "1c", 0.5, 0.5, 0.5], ["Ge", "2g", 0, 0.5, 0.875], ["As", "1d", 0, 0, 0.5]], "relaxed_in": "r²SCAN", "starting_structure": "a calculated one from the Alexandria database"}, "ground_state": {"method": "r²SCAN", "program": "dft", "energy_above_hull_meV_per_atom": 71, "magnetic_order": "none"}, "notes_on_the_results": {"notes": ["The parameters are for atoms at rest. Velocities are for the γ ray of 77.3 keV. The splitting has the sign of eQVzz, for the ground level's tabulated quadrupole moment Q of +547 mb (Stone, IAEA, INDC(NDS)-0833, 2021). A site's number counts its element's sites in the structure's order.", "At Au1 the isomer shift comes out as +2.77 mm/s.", "At Au1, a coarser mesh of k-points changes the quadrupole splitting by 0.01 mm/s.", "At Au2 the isomer shift comes out as +2.71 mm/s.", "At Au2, a coarser mesh of k-points changes the quadrupole splitting by 0.02 mm/s.", "At Au3 the isomer shift comes out as +3.06 mm/s.", "By Löwdin's projections in the DFT code, Au1's d orbitals hold 9.61 electrons, and dxy + dx²−y² − (dxz + dyz)/2 − dz² is 0.00, with z along the axis of Vzz; Au2's d orbitals hold 9.61 electrons, and dxy + dx²−y² − (dxz + dyz)/2 − dz² is 0.00, with z along the axis of Vzz; Au3's d orbitals hold 9.55 electrons, and dxy + dx²−y² − (dxz + dyz)/2 − dz² is −0.01, with z along the axis of Vzz. These counts move charge from anions to cations, so they compare only between sites with like neighbours, and to about 0.03 electron. A positive imbalance makes Vzz more positive, but uneven p orbitals, which aren't counted, often outweigh it.", "The isomer shift is against a source in Pt, from the density at the nucleus by a straight line that is fitted to the measured shifts of 12 sites. It misses those by nearly a fifth of their range, so the shift isn't given as a value."]}, "run_times": {"this_property": ["r²SCAN single point with electric field gradients (10 atoms, 1,690 k-points): 3.0 min on 4 vCPUs (Intel Xeon).", "r²SCAN single point with electric field gradients on a coarser k-mesh as a check (10 atoms, 784 k-points): 62 s on 4 vCPUs (Intel Xeon).", "r²SCAN single point (10 atoms, 384 k-points): 86 s on 4 vCPUs (Intel Xeon).", "Together these used 22 vCPU-minutes."]}}